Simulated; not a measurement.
{"formula": "C14H16MnN2O6", "space_group": "P2_1/c", "property": "orbital make-up of the electronic states", "method": {"name": "r²SCAN+rVV10, with Löwdin's projections of the states", "program": "our DFT code", "known_error": "In our tests on 61 crystals, our DFT code and VASP agreed within 0.05 eV on a centre and 1 point on a share nine times in ten, but another choice of orbitals often changes a share by 10 to 60% of itself, and typically moves a centre by 0.1 eV, or by 0.3 for an early metal's d and 0.7 for a metal's p."}, "notes": ["Our DFT code projects the states on free atoms' orbitals, made orthogonal by Löwdin's method, and our own script averages over energy, so counts and shares are approximate.", "A shell's centre is the mean energy of the middle 80% of its filled states, over all its element's atoms, and its marks are the means around their 10% and 90% points. Its count includes its share of the bonds, so a formally empty shell has one too.", "What a shell has below the lowest energy that is counted, as in the 2s bands of N, O and F, is left out, so its count can be short.", "Energies are from the valence-band top, and states are counted down to −12 eV. A shell may have gaps between its marks, so its centre is a mean and needn't be a level. Weight in a distant band can pull a mark far out, and the centre too.", "The shares of the highest filled and the lowest empty state are means over any states that are degenerate with them. Those within 0.3 eV can differ, since a flatter band nearby can outweigh that state.", "The rest of the states lies in shells that aren't named, such as most elements' outer s, or in no orbital, as between the atoms. Most metals' empty p shells aren't projected on, so their neighbours' counts and shares take in part of that weight.", "The remaining notes are on the crystal's structure and ground state.", "Without a U, the gap in r²SCAN+rVV10 of a compound with moments on an open d shell can be several times too narrow.", "r²SCAN+rVV10 can choose the wrong magnetic order, or give one to a crystal that really has none."], "caution": "The crystal's structure or ground state is in some doubt; see the notes after the results.", "structure": {"cell": {"a": 9.916, "b": 10.128, "c": 6.993, "beta": 103.08}, "sites": [["N", "4e", 0.1586, 0.1596, 0.0854], ["H", "4e", 0.0162, 0.2038, 0.6355], ["H", "4e", 0.1754, 0.7252, 0.6237], ["H", "4e", 0.1856, 0.6246, 0.8], ["H", "4e", 0.3149, 0.0363, 0.0483], ["H", "4e", 0.4047, 0.0485, 0.5691], ["H", "4e", 0.412, 0.6663, 0.3187], ["H", "4e", 0.4181, 0.7046, 0.9881], ["H", "4e", 0.4731, 0.6357, 0.5717], ["Mn", "2a", 0, 0, 0], ["C", "4e", 0.1197, 0.217, 0.6124], ["C", "4e", 0.1566, 0.5278, 0.1362], ["C", "4e", 0.2055, 0.1091, 0.6076], ["C", "4e", 0.2879, 0.1389, 0.0646], ["C", "4e", 0.3373, 0.1319, 0.5767], ["C", "4e", 0.3831, 0.2395, 0.0616], ["C", "4e", 0.4728, 0.7079, 0.4556], ["O", "4e", 0.0671, 0.5433, 0.2359], ["O", "4e", 0.1629, 0.6313, 0.6565], ["O", "4e", 0.2101, 0.6209, 0.0581]], "relaxed_in": "r²SCAN+rVV10", "starting_structure": "a measured one from the Crystallography Open Database"}, "values": {"filled_shells": {"N 2p": {"electrons_per_atom": 3.3, "centre_eV": -5.32, "lower_mark_eV": -8.9, "upper_mark_eV": -2.8}, "H 1s": {"electrons_per_atom": 0.6, "centre_eV": -6.92, "lower_mark_eV": -9.6, "upper_mark_eV": -4.4}, "Mn 3d": {"electrons_per_atom": 5.2, "centre_eV": -1.76, "lower_mark_eV": -4.8, "upper_mark_eV": -0.1}, "C 2p": {"electrons_per_atom": 2.5, "centre_eV": -6.15, "lower_mark_eV": -9.3, "upper_mark_eV": -2.7}, "O 2p": {"electrons_per_atom": 4.8, "centre_eV": -4.99, "lower_mark_eV": -9.0, "upper_mark_eV": -2.4}}, "shares_within_0.3_eV_of_the_valence_band_top_percent": {"Mn 3d": 62, "N 2p": 16, "O 2p": 8, "C 2p": 4, "H 1s": 2, "the rest": 8}, "shares_within_0.3_eV_of_the_conduction_band_bottom_percent": {"C 2p": 71, "N 2p": 13, "O 2p": 8, "Mn 3d": 2, "H 1s": 1, "the rest": 5}, "shares_of_the_highest_filled_state_percent": {"Mn 3d": 62, "N 2p": 16, "O 2p": 9, "C 2p": 3, "H 1s": 1, "the rest": 8}, "shares_of_the_lowest_empty_state_percent": {"C 2p": 69, "N 2p": 18, "O 2p": 6, "H 1s": 1, "the rest": 7}, "other_spins_edge_below_the_valence_band_top_eV": 2.04, "other_spins_edge_above_the_conduction_band_bottom_eV": 0.04, "top_and_bottom_have_opposite_spins": false}, "ground_state": {"method": "r²SCAN+rVV10", "program": "our DFT code", "energy_above_hull_meV_per_atom": 142, "magnetic_order": "ferromagnetic", "kind_of_order_is_decided_in_this_method": false}, "notes_on_the_results": {"notes": ["The remaining notes are on the crystal's structure and ground state.", "Its volume ends 5% smaller than in the measured structure from which it began. The calculation leaves out thermal and zero-point expansion.", "The magnetic order is undecided, since the lowest states are too close to rank with confidence."]}, "run_times": {"this_property": ["Our DFT code, r²SCAN+rVV10 single point with density of states (78 atoms, 36 k-points, 288-point k-mesh for the density of states, spin-polarised): 9.1 min on 16 vCPUs (AMD EPYC)."]}}